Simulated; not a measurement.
{"formula": "Sc4Bi2AsTe", "space_group": "P2/m", "property": "relaxed structure and formation energy", "method": {"name": "r²SCAN+rVV10", "program": "our DFT code"}, "notes": ["A learned potential took the relaxation's first steps, and DFT finished it. No distortion of lower symmetry was looked for, except any that an order of spins or orbitals brings, so the crystal may be unstable against one.", "The values with spin–orbit coupling rest on a further run, with no atom moved. All the others leave it out. In our tests on six compounds, our DFT code and VASP differed by 0.01 eV per atom on average in the coupling's effect on the formation energy.", "The hull is built from a list of measured and predicted phases of these elements, in the same method. Most of those were relaxed by a learned potential and then loosely by DFT, which in a few left the potential's cell as it was.", "In our tests the cohesive energies of 22 transition metals missed by 0.4 eV per atom on average, and a compound carries its elements' errors in proportion.", "Without spin–orbit coupling, which lowers free atoms of Tl, Pb, Bi and Po, the cohesive energy is too high.", "The states at the Fermi level are averaged over about 0.1 eV.", "A label such as Sc1 counts that element's sites, in the structure's order.", "The formation energy is relative to hcp Sc (ferromagnetic in r²SCAN+rVV10, unlike the real metal; the moments lower that metal by about 40 meV per Sc atom), rhombohedral Bi, grey As and trigonal Te.", "Our list of phases has no other structure of this formula, so none was compared."], "values": {"formation_energy_eV_per_atom": -1.152, "energy_above_hull_meV_per_atom": 65, "cohesive_energy_eV_per_atom": 4.59, "band_gap_eV": 0.0, "states_at_fermi_level_per_eV_per_atom": 0.33, "unenhanced_sommerfeld_coefficient_mJ_per_K2_per_mol_of_atoms": 0.77, "density_g_per_cm3": 6.75, "volume_Å3_per_atom": 24.62, "magnetic_order": "none", "formation_energy_with_spin_orbit_eV_per_atom": -1.141, "band_gap_with_spin_orbit_eV": 0.0, "states_at_fermi_level_with_spin_orbit_per_eV_per_atom": 0.36, "dimensions_of_bonding": 3, "is_polar": false, "nearest_neighbours_Å": {"Sc–As": 2.77, "Sc–Bi": 2.91, "Sc–Te": 2.92}, "neighbours": {"Sc1": "2 As at 2.80 Å, 3 Bi (1 at 2.91 and 2 at 3.03 Å) and 1 Te at 2.92 Å", "Sc2": "1 As at 2.77 Å, 3 Bi (2 at 2.91 and 1 at 3.04 Å) and 2 Te at 2.92 Å", "Bi1": "6 Sc at 2.91 Å [octahedron, angles 85 to 95°]", "Bi2": "6 Sc (4 at 3.03 and 2 at 3.04 Å) [octahedron, angles 85 to 95°]", "As": "6 Sc (2 at 2.77 and 4 at 2.80 Å) [AsSc₆ octahedron, angles 86 to 94°]", "Te": "6 Sc at 2.92 Å [TeSc₆ octahedron, angles 85 to 95°]"}, "shortest_distances_of_other_pairs_Å": {"Sc–Sc": 3.81}, "lowest_mixture_of_other_formulas": [{"formula": "Sc2AsTe", "space_group": "P6_3/mmc", "share_of_atoms": 0.5, "formation_energy_eV_per_atom": -1.569, "structure_is_by_analogy": true}, {"formula": "ScBi", "space_group": "P6_3/mmc", "share_of_atoms": 0.5, "formation_energy_eV_per_atom": -0.864, "structure_is_from": "our own calculations"}], "energy_above_that_mixture_meV_per_atom": 65}, "structure": {"cell": {"a": 7.121, "b": 4.095, "c": 7.15, "beta": 109.14}, "sites": [["Sc", "2m", 0.2297, 0, 0.7305], ["Sc", "2n", 0.2372, 0.5, 0.2602], ["Bi", "1a", 0, 0, 0], ["Bi", "1e", 0.5, 0.5, 0], ["As", "1f", 0, 0.5, 0.5], ["Te", "1g", 0.5, 0, 0.5]], "relaxed_in": "r²SCAN+rVV10", "before_relaxation": {"source": "a calculated one from the Alexandria database", "space_group": "P2/m", "cell": {"a": 7.164, "b": 4.123, "c": 7.201, "beta": 109.17}, "sites": [["Sc", "2m", 0.2286, 0, 0.7284], ["Sc", "2n", 0.2374, 0.5, 0.2624], ["Bi", "1a", 0, 0, 0], ["Bi", "1e", 0.5, 0.5, 0], ["As", "1f", 0, 0.5, 0.5], ["Te", "1g", 0.5, 0, 0.5]]}}, "notes_on_the_results": {"notes": ["Through its 2 As and 1 Te, Sc1 shares edges with 3 Sc, and corners with 9 Sc (Sc–As/Te–Sc 90 to 180°). Through its 1 As and 2 Te, Sc2 shares edges with 3 Sc, and corners with 9 Sc (Sc–As/Te–Sc 89 to 180°). That count leaves out Bi.", "No lower state came from starting with parallel spins."], "on_the_method": {"known_error": "On compounds with a large volume per atom in our tests, it missed measured formation enthalpies by 0.06 eV per atom and volumes by 1.7% on average. Its competing phases and elements may have used any of our builds. Put on one zero, their energies agreed within 0.13 meV per atom in nine of ten, but about one magnetic run in fifty ended in another state."}}, "run_times": {"relaxation_and_ground_state": ["The learned potential PET-MAD, first guess at the structure, which DFT may not use (8 atoms): 16 s on 4 vCPUs (AMD EPYC).", "Our DFT code, r²SCAN+rVV10 single point, 2 runs (8 atoms): 19 s (168 k-points, light settings) and 25 s (54 k-points, spin-polarised) on 4 vCPUs (Intel Xeon).", "Our DFT code, r²SCAN+rVV10 single point, 3 runs (8 atoms): from 5 s (168 k-points, spin-polarised, light settings) to 18 s (420 k-points) on 16 vCPUs, summing to 38 s.", "Our DFT code, r²SCAN+rVV10 relaxation (8 atoms, 210 k-points, 5 steps): 10 s on 16 vCPUs (AMD EPYC).", "Our DFT code, r²SCAN+rVV10 single point with band energies (8 atoms, 240 k-points, bands at 324 k-points): 14 s on 16 vCPUs (AMD EPYC).", "Our DFT code, r²SCAN+rVV10 single point with density of states (8 atoms, 96 k-points, 768-point k-mesh for the density of states): 16 s on 16 vCPUs (Intel Xeon).", "Our DFT code, r²SCAN+rVV10+SOC single point with density of states (8 atoms, 96 k-points, 768-point k-mesh for the density of states): 25 s on 16 vCPUs (AMD EPYC).", "Together these used 31 vCPU-minutes."]}}